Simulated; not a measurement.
{"formula": "MgMoO4", "space_group": "P2/c", "property": "orbital make-up of the electronic states", "method": {"name": "r²SCAN, with Löwdin's projections of the states", "program": "our DFT code", "known_error": "In our tests on 61 crystals, our DFT code and VASP agreed within 0.05 eV on a centre and 1 point on a share nine times in ten, but another choice of orbitals often changes a share by 10 to 60% of itself, and typically moves a centre by 0.1 eV, or by 0.3 for an early metal's d and 0.7 for a metal's p."}, "notes": ["Our DFT code projects the states on free atoms' orbitals, made orthogonal by Löwdin's method, and our own script averages over energy, so counts and shares are approximate.", "A shell's centre is the mean energy of the middle 80% of its filled states, over all its element's atoms, and its marks are the means around their 10% and 90% points. Its count includes its share of the bonds, so a formally empty shell has one too.", "What a shell has below the lowest energy that is counted, as in the 2s bands of N, O and F, is left out, so its count can be short.", "Energies are from the valence-band top, and states are counted down to −12 eV. A shell may have gaps between its marks, so its centre is a mean and needn't be a level. Weight in a distant band can pull a mark far out, and the centre too.", "The shares of the highest filled and the lowest empty state are means over any states that are degenerate with them. Those within 0.3 eV can differ, since a flatter band nearby can outweigh that state.", "The rest of the states lies in shells that aren't named, such as most elements' outer s, or in no orbital, as between the atoms. Most metals' empty p shells aren't projected on, so their neighbours' counts and shares take in part of that weight.", "The remaining notes are on the crystal's structure and ground state.", "The gap in r²SCAN is typically 20 to 30% too narrow, by our tests."], "caution": "The crystal's structure or ground state is in some doubt; see the notes after the results.", "values": {"filled_shells": {"Mo 4d": {"electrons_per_atom": 3.3, "centre_eV": -4.14, "lower_mark_eV": -5.4, "upper_mark_eV": -2.1}, "O 2p": {"electrons_per_atom": 4.9, "centre_eV": -2.34, "lower_mark_eV": -4.9, "upper_mark_eV": -0.5}}, "shares_within_0.3_eV_of_the_valence_band_top_percent": {"O 2p": 97, "Mo 4d": 2, "the rest": 1}, "shares_within_0.3_eV_of_the_conduction_band_bottom_percent": {"Mo 4d": 68, "O 2p": 26, "the rest": 7}, "shares_of_the_highest_filled_state_percent": {"O 2p": 98, "Mo 4d": 1, "the rest": 1}, "shares_of_the_lowest_empty_state_percent": {"Mo 4d": 71, "O 2p": 22, "the rest": 8}}, "structure": {"cell": {"a": 4.69, "b": 5.701, "c": 4.884, "beta": 89.97}, "sites": [["Mg", "2e", 0, 0.1768, 0.25], ["Mo", "2f", 0.5, 0.6895, 0.25], ["O", "4g", 0.2438, 0.1217, 0.5975], ["O", "4g", 0.2836, 0.3932, 0.0592]], "relaxed_in": "r²SCAN", "starting_structure": "a calculated one from the Materials Cloud three-dimensional crystals database, as copied in the data set Massive Atomic Diversity"}, "ground_state": {"method": "r²SCAN", "program": "our DFT code", "energy_above_hull_meV_per_atom": 6, "magnetic_order": "none"}, "notes_on_the_results": {"notes": ["The remaining notes are on the crystal's structure and ground state.", "The crystal lies 6 meV per atom above another structure of this formula, a measured one (COD 2300504) in space group C2/m."]}, "run_times": {"this_property": ["Our DFT code, r²SCAN single point with density of states (12 atoms, 150 k-points, 1,440-point k-mesh for the density of states): 27 s on 16 vCPUs (Intel Xeon)."]}}